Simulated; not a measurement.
{"formula": "CoInSn", "space_group": "F-43m", "property": "orbital make-up of the electronic states", "method": {"name": "r²SCAN, with Löwdin's projections of the states", "program": "our DFT code", "known_error": "In our tests on 61 crystals, our DFT code and VASP agreed within 0.05 eV on a centre and 1 point on a share nine times in ten, but another choice of orbitals often changes a share by 10 to 60% of itself, and typically moves a centre by 0.1 eV, or by 0.3 for an early metal's d and 0.7 for a metal's p."}, "notes": ["Our DFT code projects the states on free atoms' orbitals, made orthogonal by Löwdin's method, and our own script averages over energy, so counts and shares are approximate.", "A shell's centre is the mean energy of the middle 80% of its filled states, over all its element's atoms, and its marks are the means around their 10% and 90% points. Its count includes its share of the bonds, so a formally empty shell has one too.", "Energies are from the Fermi level, and states are counted down to −12 eV, or −17 for In 5s, In 5p, Sn 5s and Sn 5p. A shell may have gaps between its marks, so its centre is a mean and needn't be a level. Weight in a distant band can pull a mark far out, and the centre too.", "Densities of states are of both spins, and are converged to about 5%, except beside narrow peaks and in dips. Those at the Fermi level are averaged over about 0.1 eV, so beside a steep edge they take in its tail.", "The rest of the states lies in shells that aren't named, such as most elements' outer s, or in no orbital, as between the atoms. Most metals' empty p shells aren't projected on, so their neighbours' counts and shares take in part of that weight.", "These states are calculated without spin–orbit coupling, which would split In 5p and Sn 5p.", "The remaining notes are on the crystal's structure and ground state.", "r²SCAN puts the magnetic metals Cr, Fe and Co too low in energy beside many of their compounds, so one that has been made can seem unstable, most of all where that element is among its competing phases. r²SCAN puts grey tin, the reference for Sn, about 0.1 eV per atom too far below white tin, the metal (against the real difference in Mehl et al., arXiv:2010.07168). So a metal's formation energy can be about 0.1 eV too high for each Sn atom, as our fit to measured intermetallics also finds, with a wide scatter. That changes its energy above the hull only where elemental Sn is a competing phase."], "caution": "The crystal's structure or ground state is in some doubt; see the notes after the results.", "structure": {"cell": {"a": 6.155}, "sites": [["Co", "4a", 0, 0, 0], ["In", "4c", 0.25, 0.25, 0.25], ["Sn", "4d", 0.75, 0.75, 0.75]], "relaxed_in": "r²SCAN", "starting_structure": "a calculated one from the Open Quantum Materials Database"}, "values": {"filled_shells": {"Co 3d": {"electrons_per_atom": 8.1, "centre_eV": -1.38, "lower_mark_eV": -2.8, "upper_mark_eV": -0.4}, "In 5s": {"electrons_per_atom": 1.2, "centre_eV": -5.84, "lower_mark_eV": -9.5, "upper_mark_eV": -2.2}, "In 5p": {"electrons_per_atom": 2.0, "centre_eV": -3.83, "lower_mark_eV": -8.9, "upper_mark_eV": -0.8}, "Sn 5s": {"electrons_per_atom": 1.3, "centre_eV": -7.6, "lower_mark_eV": -10.0, "upper_mark_eV": -3.5}, "Sn 5p": {"electrons_per_atom": 2.7, "centre_eV": -3.4, "lower_mark_eV": -7.0, "upper_mark_eV": -0.9}}, "states_at_the_fermi_level_per_eV_per_atom": 0.66, "mean_states_per_eV_per_atom_in_ranges_from_the_fermi_level": {"−1.5 to 0 eV": 1.38, "−0.3 to 0 eV": 0.7, "0 to 0.3 eV": 0.63, "0 to 1.5 eV": 0.41}, "shares_at_the_fermi_level_percent": {"Co 3d": 59, "Sn 5p": 17, "In 5p": 14, "In 5s": 2, "Sn 5s": 2, "the rest": 6}, "states_at_the_fermi_level_per_eV_per_atom_of_its_element": {"Co 3d": 1.18, "In 5s": 0.041, "In 5p": 0.29, "Sn 5s": 0.033, "Sn 5p": 0.33}}, "ground_state": {"method": "r²SCAN", "program": "our DFT code", "energy_above_hull_meV_per_atom": 82, "magnetic_order": "antiferromagnetic"}, "notes_on_the_results": {"notes": ["Within 1.5 eV of the Fermi level the density of states, per eV and atom and averaged over about 0.1 eV, is highest (2.46) at −1.20 eV. It stays above half of that from −1.43 to −0.83 eV. Within 1.5 eV of the Fermi level it is lowest (0.25) at +1.15 eV.", "The remaining notes are on the crystal's structure and ground state.", "Only some starts reach its moments, and DFT often gives such a metal moments that the real one lacks, so this one's may not be real."]}, "run_times": {"this_property": ["Our DFT code, r²SCAN single point with density of states (12 atoms, 7×7×7 k-mesh, 12×12×12 k-mesh for the density of states, spin-polarised): 2.3 min on 16 vCPUs (Intel Xeon)."]}}